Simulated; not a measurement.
{"formula": "TiCoP", "space_group": "Pnma", "property": "phonon-limited electrical resistivity", "method": {"name": "An attempt at harmonic phonons and their coupling to the electrons by linear response in r²SCAN, without spin–orbit coupling, and then at the Boltzmann equation, whose result our own script scales to the converged plasma energy", "program": "dft"}, "notes": ["The DFT code relaxed the crystal again in r²SCAN, where its volume is the same. Linear response gave its harmonic phonons and their coupling to the electrons, on a mesh that stands for a supercell 11 Å wide. The electrons' smearing of 0.4 eV, with which the phonons were calculated, can hide a weak charge-density wave. For the sums over the Fermi surface, the phonons and their coupling were interpolated onto a much denser mesh."], "caution": "Some of these results are doubtful; see the notes after them.", "values": {"resistivity_300K_microohm_cm": null}, "structure": {"cell": {"a": 6, "b": 3.533, "c": 6.788}, "sites": [["Ti", "4c", 0.0234, 0.25, 0.179], ["Co", "4c", 0.1388, 0.25, 0.5626], ["P", "4c", 0.2678, 0.25, 0.8794]], "relaxed_in": "r²SCAN", "starting_structure": "a calculated one from the Materials Project"}, "ground_state": {"method": "r²SCAN", "program": "dft", "energy_above_hull_meV_per_atom": 0, "magnetic_order": "none"}, "notes_on_the_results": {"notes": ["No value is given. It is a semimetal or a poor metal, with a plasma energy of 1.0 eV in r²SCAN, whose few carriers depend too much on the functional and the mesh.", "The run's numbers follow all the same. They may be far off.", "By the Boltzmann equation, phonons give a perfect crystal 63.4 μΩ cm at 300 K, as the inverse of its mean conductivity. It is 90.2 along a, 53.5 along b and 57.0 along c.", "Carriers, in r²SCAN: a plasma energy of 0.96 eV, 0.13 states per eV per atom at the Fermi level, and a root mean square speed of 0.18 × 10⁶ m/s. The plasma energy is a root mean square over directions. It is 0.925 along a, 1.00 along b and 0.961 along c. The density of states is averaged over much less than 0.1 eV, and a mean over that range differs from it.", "Scattering: λ = 0.06, and λ_tr = 0.06 with each collision counted by how much it turns the current. Half of λ_tr comes from phonons under 30.1 meV. The lifetime, by Drude's formula, is 83.2 fs.", "In μΩ cm, the resistivity is 1207 λ_tr over the square of the plasma energy in eV, times 0.87 for how fully 300 K excites the phonons, and times 0.96 for the rest: the current favours the states that scatter least, and the bands change within kT of the Fermi level. With only the temperature and the phonons' excitation changed, as in Ziman's formula, it rises by 0.419% per K at 300 K, and falls to 4.55 μΩ cm at 77 K, where that formula errs high. Half of the resistivity at 77 K comes from phonons under 26.3 meV.", "The mean free path, weighted by the current, is 19.5 nm. A square wire 8 nm wide along b, the best of three directions at right angles, would have 158 μΩ cm, if its walls scatter every electron diffusely. Wires in other directions may differ: in our two tests on cubic metals, they gave up to 7% more in NiAl, and about twice as much in ReO₃.", "By Drude's formula, the resistivity is scaled from the plasma energy on the Fermi surface's mesh to the converged one. The mean free path isn't scaled, and its change with the mesh isn't given. With an eighth of the points on the mesh for the Fermi surface, the resistivity comes out 2% lower, and changes by up to 3% along single directions, and the wire's differs by under 1%. The density of states on the mesh for the Fermi surface is 19% below the converged one, so λ is probably about as much too low. The figure that is given for the states at the Fermi level is the converged one, and not the mesh's. The phonons' own mesh wasn't refined. At q = (0, 0, 0.5), q = (0, 0.5, 0.5), q = (0.5, 0, 0) and q = (0.5, 0.5, 0) in the reciprocal axes of the cell that is given, where a distortion would double the primitive cell, the phonons are merely interpolated, so an instability there could be missed."], "on_the_method": {"known_error": "In our tests it gave 0.35 to 1.6 times the measured resistivities of 37 compounds, and typically 0.85 times. Those runs had passed the checks that this one failed."}}, "run_times": {"this_property": ["r²SCAN single point, 2 runs (12 atoms): 7 s (60 k-points) and 20 s (600 k-points) on 4 vCPUs (AMD EPYC).", "r²SCAN relaxation (12 atoms, 270 k-points, 3 steps): 4 s on 16 vCPUs (AMD EPYC).", "r²SCAN DFPT electron–phonon coupling with its ground state, Boltzmann resistivity and Eliashberg equations (12 atoms, 216 k-points, 8-point q-mesh, 4,096-point fine k- and q-mesh): 50 min on 60 vCPUs (AMD EPYC).", "Together these used 50 vCPU-hours."]}}